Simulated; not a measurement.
{"formula": "Ra3Te2Se", "space_group": "P-3m1", "property": "refractive index and optical absorption", "method": {"name": "r²SCAN with spin–orbit coupling, by independent particles, with the shift that would give HSE06's gap without the coupling, and without excitons, local fields or phonons", "program": "dft", "known_error": "In our tests it missed 15 measured gaps of compounds of Tl, Pb or Bi by 0.4 eV on average, mostly too low, and eight refractive indices were 4% too high."}, "notes": ["Each transition is smeared by 0.1 eV, which limits how well an onset is placed.", "The onsets share the error of HSE06's gap. In our tests on 150 semiconductors to which it gave 1 to 4 eV, HSE06 missed the measured gap by 0.3 eV on average, and was up to about 1 eV too narrow in ionic ones.", "The remaining notes are on the crystal's structure and ground state.", "Nearly all the compounds of Ra from which the hull is built are copies of like elements' compounds, so a missing competing phase is likelier than usual.", "The gap in r²SCAN+rVV10 is typically 20 to 30% too narrow, by our tests.", "With spin–orbit coupling a gap in r²SCAN+rVV10 is usually too narrow, so it needn't be nearer the real one than the gap without."], "structure": {"cell": {"a": 4.999, "c": 12.273}, "sites": [["Ra", "1a", 0, 0, 0], ["Ra", "2d", "1/3", "2/3", 0.3463], ["Te", "2d", "1/3", "2/3", 0.8269], ["Se", "1b", 0, 0, 0.5]], "relaxed_in": "r²SCAN+rVV10", "starting_structure": "a guess, made by putting other elements into another crystal's structure, with its cell estimated from like compounds, by learned potentials and a fit to DFT's volumes"}, "values": {"refractive_index_at_long_wavelengths": 2.25, "electronic_permittivity": 5.07, "refractive_index_at_589_nm": 2.43, "birefringence_at_long_wavelengths": 0.007, "birefringence_at_589_nm": 0.007, "abbe_number": null, "onset_of_direct_absorption_at_1_per_μm_eV": 2.53, "onset_above_band_gap_eV": 0.19, "onset_of_direct_absorption_at_10_per_μm_eV": 3.23, "direct_absorption_at_589_nm_per_μm": 0, "efficiency_of_an_ideal_solar_cell_0.5_μm_thick_by_direct_absorption_percent": 10.4}, "ground_state": {"method": "r²SCAN+rVV10", "program": "dft", "energy_above_hull_meV_per_atom": 10, "magnetic_order": "none"}, "notes_on_the_results": {"notes": ["Every transition is moved up by 0.39 eV, which without the coupling would make the least direct gap 2.82 eV, as in HSE06. The coupling narrows r²SCAN's least direct gap by 0.29 eV, to 2.14 eV, which the shift makes 2.53 eV. It narrows r²SCAN's band gap by 0.26 eV, and the same change turns the 2.59 eV in HSE06 into 2.34 eV.", "The polarisations' onsets lie close together: their spread, from where one reaches 1 per μm to where all do, is 0.01 eV.", "Up to 10 eV, the mean ε₂, smoothed by 0.1 eV, has a peak of 7.5 at 6.6 eV.", "The mean index rises by 0.2385 from 656 to 486 nm, for an Abbe number of 6.0, which doesn't count, since the crystal absorbs at or near those wavelengths.", "Sunlight (AM1.5G) offers 8.4 mA/cm² above the band gap of 2.34 eV, of which a film 500 nm thick on a mirror, with no reflection at its front, absorbs 5.6 by direct transitions. With only the radiative loss of a perfect absorber with that gap, a film's efficiency would be 10.4%.", "Without the coupling, by the same functional and shift, absorption would reach 1 per μm at 2.82 eV, which is 0.23 eV above its band gap of 2.59 eV; the index at 589 nm would be 2.41; the Abbe number would be 8.3; a film's efficiency would be 6.0%."]}, "run_times": {"this_property": ["r²SCAN single point, 2 runs (6 atoms): 12 s (50 k-points) and 18 s (144 k-points) on 4 vCPUs (Intel Xeon).", "r²SCAN single point with band energies, 2 runs (6 atoms, 50 k-points): 20 s (bands at 20 k-points) and 35 s (bands at 51 k-points) on 4 vCPUs (Intel Xeon).", "HSE06 single point with band energies (6 atoms, 50 k-points, bands at 2 k-points): 17 s on 16 vCPUs (AMD EPYC).", "r²SCAN+SOC single point with band energies (6 atoms, 50 k-points, with a search for the band edges over many further k-points): 2.6 min on 16 vCPUs (Intel Xeon).", "r²SCAN+SOC single point with independent-particle optics (6 atoms, 72 k-points, 4,608-point k-mesh for the optics, 120 empty bands): 35 min on 32 vCPUs (Intel Xeon).", "r²SCAN single point with independent-particle optics (6 atoms, 72 k-points, 4,608-point k-mesh for the optics, 60 empty bands): 4.0 min on 16 vCPUs (Intel Xeon).", "r²SCAN single point with independent-particle optics (6 atoms, 72 k-points, 60 empty bands, k·p interpolation between the k-points): 9.2 min on 4 vCPUs (Intel Xeon).", "Together these used 21 vCPU-hours."]}}